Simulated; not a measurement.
{"formula": "La2YPt2", "space_group": "P4/mbm", "property": "Bader charges", "method": {"name": "r²SCAN, with Bader's analysis of the density", "program": "our DFT code", "known_error": "In our tests on over 100 crystals, our DFT code's and VASP's mean charges of an element differed by 0.01 e in the median, and by about 0.3 e at most, in perchlorates, where our DFT code's match a calculation with all the electrons."}, "notes": ["A Bader charge is not an oxidation state: in a salt it's usually smaller, and in an alloy it also counts how the atoms share the space.", "Our own script averages the atoms' charges, and gives any maximum of the density on a bond between two like atoms of a non-metal or metalloid to those atoms.", "Electrons between the atoms, as in an electride, count as an atom's unless the density has a maximum there.", "The values leave out spin–orbit coupling."], "structure": {"cell": {"a": 7.943, "c": 4.145}, "sites": [["La", "4g", 0.1638, 0.6638, 0], ["Y", "2b", 0, 0, 0.5], ["Pt", "4h", 0.3604, 0.8604, 0.5]], "relaxed_in": "r²SCAN", "starting_structure": "a calculated one from the Open Quantum Materials Database"}, "values": {"mean_charges_e": {"La": 1.35, "Y": 1.03, "Pt": -1.86}, "mean_basin_volumes_Å3": {"La": 22.9, "Y": 23.0, "Pt": 31.0}}, "ground_state": {"method": "r²SCAN", "program": "our DFT code", "energy_above_hull_meV_per_atom": 54, "magnetic_order": "none"}, "run_times": {"this_property": ["Our DFT code, r²SCAN single point with Bader charges (10 atoms, 350 k-points): 30 s on 4 vCPUs (AMD EPYC)."]}}